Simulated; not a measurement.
{"formula": "Gd3ZnAlS7", "space_group": "P6_3", "property": "dielectric response", "method": {"name": "r²SCAN finite displacements for the vibrations and the Born charges, by forces and Berry phases, and HSE06 perturbation theory for the electronic permittivity, at 0 K, in its magnetic order and averaged over that order's domains", "program": "dft", "known_error": "In our tests of this method on magnetic insulators in which HSE06 gave a value, most of them with a U, the electronic permittivity was typically 5% from the measured one (12 crystals, whose mean errors reached 10%), and the static one typically 7% (15, many measured at room temperature, whose mean errors reached 21%)."}, "notes": ["Perturbation theory here doesn't take r²SCAN with spin, so the electronic permittivity is HSE06's, on the same structure.", "The indices and the reflectance, at normal incidence, hold well below the gap and above the vibrations, and the polarisability is by Clausius and Mossotti's relation. A single permittivity is a mean over directions, and the single index and the reflectance follow from the mean electronic permittivity. The principal indices are listed lowest first, and the birefringence is their spread.", "Tensors have x along a and y in the plane of a and b, and a Born tensor is that of the atom at its site's listed position, with a row for each direction of the field. An element's sites are numbered in the structure's order.", "The listed frequencies are harmonic, at Γ and transverse, with each degenerate set given once. Stability away from Γ wasn't calculated.", "The static permittivity is for a cell that keeps its shape, so it leaves out any part from a piezoelectric strain.", "The remaining notes are on the crystal's structure and ground state.", "The gap in r²SCAN is typically 20 to 30% too narrow, by our tests.", "r²SCAN can choose the wrong magnetic order, or give one to a crystal that really has none."], "caution": "The crystal's structure or ground state is in some doubt; see the notes after the results.", "values": {"static_permittivity": 14.5, "electronic_permittivity": 6.06, "ionic_permittivity": 8.44, "refractive_index": 2.46, "principal_refractive_indices": [2.427, 2.48, 2.48], "birefringence": 0.054, "reflectance_below_the_gap": 0.178, "electronic_polarisability_Å3_per_formula_unit": 38.6, "static_permittivity_tensor": [[15.1, 0, 0], [0, 15.1, 0], [0, 0, 13.4]], "electronic_permittivity_tensor": [[6.15, 0, 0], [0, 6.15, 0], [0, 0, 5.89]], "born_charges_e": [{"site": "Gd", "mean": 4.04, "tensor": [[3.63, -0.06, 0.16], [0.02, 4.71, 0.51], [0.17, 0.07, 3.79]]}, {"site": "Zn", "mean": 1.64, "tensor": [[1.87, 0, 0], [0, 1.87, 0], [0, 0, 1.19]]}, {"site": "Al", "mean": 2.64, "tensor": [[2.42, 0.05, 0], [-0.05, 2.42, 0], [0, 0, 3.08]]}, {"site": "S1", "mean": -2.36, "tensor": [[-2.2, -0.03, 0], [0.03, -2.2, 0], [0, 0, -2.68]]}, {"site": "S2", "mean": -2.33, "tensor": [[-2.51, 0.23, 0.23], [0.23, -2.41, -0.13], [0.38, -0.13, -2.07]]}, {"site": "S3", "mean": -2.35, "tensor": [[-2.71, -0.05, 0.14], [-0.13, -2.1, -0.39], [0.08, -0.24, -2.25]]}], "infrared_active_frequencies_cm-1": [44, 47, 75, 91, 118, 137, 139, 159, 180, 180, 197, 211, 211, 230, 237, 268, 282, 344, 354, 361, 432, 462], "permittivity_that_each_adds": [0.04, 0.0, 0.06, 0.52, 0.3, 0.27, 1.84, 0.32, 0.93, 1.39, 0.06, 0.08, 0.33, 0.32, 1.19, 0.17, 0.1, 0.01, 0.02, 0.09, 0.26, 0.16], "other_optical_frequencies_cm-1": [67, 68, 80, 89, 93, 98, 104, 128, 149, 176, 195, 205, 212, 223, 230, 244, 248, 260, 287, 328, 355, 359, 446, 466], "highest_polar_longitudinal_frequency_cm-1": 485}, "structure": {"cell": {"a": 9.785, "c": 6.21}, "sites": [["Gd", "6c", 0.1524, 0.3792, 0], ["Zn", "2a", 0, 0, 0.1602], ["Al", "2b", "1/3", "2/3", 0.4224], ["S", "2b", "1/3", "2/3", 0.7843], ["S", "6c", 0.0948, 0.572, 0.2686], ["S", "6c", 0.1099, 0.2561, 0.5795]], "relaxed_in": "r²SCAN", "starting_structure": "a calculated one from the Materials Project"}, "ground_state": {"method": "r²SCAN", "program": "dft", "energy_above_hull_meV_per_atom": 41, "magnetic_order": "antiferromagnetic", "kind_of_order_is_decided_in_this_method": false}, "notes_on_the_results": {"notes": ["Of the 8.44 that the ions add to the mean permittivity, 1.84 comes from the vibration at 139 cm⁻¹ (kinetic energy 51% S, 25% Al and 22% Gd), 1.39 from that at 180 cm⁻¹ (57% S and 39% Gd) and 1.19 from that at 237 cm⁻¹ (85% S). The lowest vibration that adds 0.1 or more is at 91 cm⁻¹ (76% Gd and 13% Zn), and adds 0.52. The polar vibrations' mean frequency, weighted by what each adds and taken over inverse squares, is 159 cm⁻¹. That leaves out those under 75 cm⁻¹, which together add only 0.04.", "The lowest optical vibration's kinetic energy is 62% Zn and 32% Gd, and the highest one's 62% Al and 38% S.", "For comparison, the crystal was relaxed again and calculated wholly in PBEsol. Its volume there is 4.8% smaller. Its gap on the k-mesh is then 1.52 eV. That gives a mean electronic permittivity of 7.97 and a static one of 16.9, with the lowest vibration at 30 cm⁻¹. That relaxation, and any run in PBEsol with phonons or Berry phases, count in this record's times, but not in its values.", "The remaining notes are on the crystal's structure and ground state.", "The crystal's relaxation moved far from the starting structure.", "The magnetic order is undecided, since the lowest states are too close to rank with confidence."]}, "run_times": {"this_property": ["r²SCAN finite-difference Γ-point phonons with their ground state (24 atoms, 45 k-points, spin-polarised): 2.2 h on 16 vCPUs (Intel Xeon).", "r²SCAN single point with Berry-phase polarisation, 73 runs (24 atoms, 45 k-points, spin-polarised): 27 s to 2.0 min each on 16 vCPUs, summing to 78 min.", "HSE06 single point (24 atoms, 12 k-points, spin-polarised): 64 s on 16 vCPUs (AMD EPYC).", "HSE06 DFPT permittivity and Born charges with their ground state (24 atoms, 12 k-points, further k-points of its own for the field's response, spin-polarised): 24 min on 32 vCPUs (Intel Xeon).", "PBEsol single point, 2 runs (24 atoms, spin-polarised): 25 s (36 k-points) and 43 s (80 k-points) on 16 vCPUs (AMD EPYC).", "PBEsol relaxation (24 atoms, 36 k-points, spin-polarised, 9 steps): 57 s on 16 vCPUs (AMD EPYC).", "PBEsol single point with band energies, 3 runs (24 atoms, 80 k-points, spin-polarised): from 29 s (bands at 8 k-points) to 94 s (bands at 106 k-points) on 16 vCPUs (AMD EPYC), summing to 3.0 min.", "PBEsol DFPT Γ-point phonons, permittivity and Born charges with their ground state (24 atoms, 36 k-points, further k-points of its own for the field's response, spin-polarised): 20 min on 16 vCPUs (Intel Xeon).", "Together these used 76 vCPU-hours."]}}